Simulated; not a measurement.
{"property": "segregation of a dopant, solute or vacancy to a planar fault", "host": "Pt", "host_structure": "fcc", "fault": "intrinsic stacking fault on (1 1 1)", "guest": "Nb on a site of Pt", "series": ["Guests on sites of Pt at the intrinsic stacking fault on (1 1 1) in fcc Pt"], "definition": "A segregation energy is that of the cell with the guest at a site, less that with it at the reference, 12.6 Å from the fault's middle. A negative one means that the fault binds the guest.", "method": "r²SCAN, with plane waves and PAW, in a fixed periodic cell of 132 sites, in which the faults lie 25 Å apart and the guest 9.7 Å from its images. The learned potential PET-MAD, which knows no charge, relaxed 15 starts, with the guest or its neighbours pushed off each site. r²SCAN relaxed every atom, from each ideal site, keeping each start's symmetry. The plane waves faded out smoothly about a cutoff of 570 eV, with Gaussian smearing of 0.2 eV, and energies are taken to zero width. It was relaxed on 4×4×1 k-points, and its energy is on 7×7×2. The DFT code's search for lower electronic states ran on each final structure, on the coarser mesh, and included magnetic ones. PBEsol and RPBE repeated the main sites as single points on r²SCAN's structures, at 330 and 330 eV. The structures were scaled by 0.994 for PBEsol and 1.013 for RPBE, which brings the pure host to that functional's own volume. There is no spin–orbit coupling, and no vibration or temperature. Neighbours are listed out to 3.40 Å, or to 1.22 times the nearest one's distance if that is more.", "known_errors": "No segregation energy has been checked directly. The changes that they imply in an intrinsic fault's energy missed their check against four measured alloys of Cu and Ag, with 5 to 10% of solute: all fell, as measured, but the median error was 75% (8 mJ/m²), and the three of Cu fell too far. Wider or longer cells, or denser k-meshes, moved the energies of ten substitutional solutes in nonmagnetic elemental metals by 0.005 eV (5%) on average, and at most by 0.02. Larger cells weren't tried in compounds. A search with three times the starts and no symmetry changed one of 13 cases drawn at random, none of them an interstitial, by over 0.01 eV. That was Ni in TiN, by 0.06, which can leave its site in several directions. A metal's expansion is an estimate, corrected by the finer mesh's stress and a guessed stiffness, and can differ by 0.05 Å from its relaxed structure's.", "segregation_energy_on_the_site_nearest_the_fault's_middle_eV": {"r2SCAN": -0.088, "PBEsol": -0.1, "RPBE": -0.081}, "agreement": "The methods agree on the sign. They span 0.019, or 21% of their mean size.", "sites": [{"height_ang": -1.17, "segregation_energy_eV": {"r2SCAN": -0.088, "PBEsol": -0.1, "RPBE": -0.081}, "r2SCAN": {"without_the_guest": {"stacking": "hexagonal", "neighbours_ang": "6 Pt at 2.787, 3 Pt at 2.806, 3 Pt at 2.832", "bader_charge_e": -0.01}, "neighbours_ang": "6 Pt at 2.762, 6 Pt at 2.771", "move_off_the_site_ang": 0.04, "bader_charge_e": 1.78, "segregation_on_the_coarser_mesh_eV": -0.053}}, {"height_ang": -3.46, "segregation_energy_eV": {"r2SCAN": -0.081, "PBEsol": -0.084, "RPBE": -0.074}, "r2SCAN": {"without_the_guest": {"stacking": "cubic", "neighbours_ang": "3 Pt at 2.781, 6 Pt at 2.787, 3 Pt at 2.806", "bader_charge_e": 0.01}, "neighbours_ang": "9 Pt at 2.754, 3 Pt at 2.773", "move_off_the_site_ang": 0.06, "bader_charge_e": 1.78, "segregation_on_the_coarser_mesh_eV": -0.084}}, {"height_ang": -5.73, "segregation_energy_eV": {"r2SCAN": -0.039}, "r2SCAN": {"without_the_guest": {"stacking": "cubic", "neighbours_ang": "6 Pt at 2.783, 6 Pt at 2.787", "bader_charge_e": 0.0}, "neighbours_ang": "3 Pt at 2.741, 9 Pt at 2.755", "move_off_the_site_ang": 0.01, "bader_charge_e": 1.78, "segregation_on_the_coarser_mesh_eV": -0.064}}, {"height_ang": -10.28, "segregation_energy_eV": {"r2SCAN": 0.009}, "r2SCAN": {"without_the_guest": {"stacking": "cubic", "neighbours_ang": "12 Pt at 2.787", "bader_charge_e": 0.0}, "neighbours_ang": "6 Pt at 2.750, 6 Pt at 2.756", "move_off_the_site_ang": 0.0, "bader_charge_e": 1.78, "segregation_on_the_coarser_mesh_eV": 0.007}}, {"height_ang": -12.56, "role": "the reference", "stands_at_eV": 0.0, "r2SCAN": {"without_the_guest": {"stacking": "cubic", "neighbours_ang": "12 Pt at 2.787", "bader_charge_e": 0.0}, "neighbours_ang": "12 Pt at 2.753", "move_off_the_site_ang": 0.0, "bader_charge_e": 1.78}}], "change_in_the_fault's_energy_for_each_percent_of_those_sites_mJ_per_m2": {"about": "It's an estimate for dilute guests spread at random, with no segregation. One part sums the energies on the 6 atomic planes of Pt nearest the fault, and is uncertain by about 1.3, from the reference alone. The other is from the fault's own stress, as each per cent changes the lattice by +0.032%, taken as alike along all axes.", "r2SCAN": -8.6, "its_parts": {"from_the_sites": -10.0, "from_the_lattice": 1.3}}, "relaxation_volume_at_the_reference_from_the_cell's_pressure_r2SCAN_ang3": 1.5, "clean_fault_r2SCAN": {"energy_mJ_per_m2": 336, "expansion_along_the_normal_ang": 0.08, "volume_for_each_site_ang3": 15.36}, "perfect_crystal_r2SCAN": {"space_group": "Fm-3m (225)", "unstrained_cell_to_which_the_indices_refer": {"a_ang": 3.942, "b_ang": 3.942, "c_ang": 3.942, "alpha": 90.0, "beta": 90.0, "gamma": 90.0}, "bulk_modulus_at_fixed_shape_and_sites_GPa": 271}, "structures_r2SCAN": {"about": "The atoms are those nearest the guest, in Å from it, with z along the fault's normal.", "cell_ang": [[8.361, -4.827, 0.0], [0.0, 9.655, 0.0], [0.0, 0.0, 25.116]], "at_a_height_of_-1.17_ang": ["Nb 0.000 0.000 0.000", "Pt 1.375 2.395 -0.034", "Pt 2.762 -0.007 -0.034", "Pt -1.387 -2.388 -0.034", "Pt 1.387 -2.388 -0.034", "Pt -2.762 -0.007 -0.034", "Pt -1.375 2.395 -0.034", "Pt 1.398 0.807 2.251", "Pt 0.000 -1.614 2.251", "Pt -1.398 0.807 2.251", "Pt 1.373 0.793 -2.275", "Pt 0.000 -1.585 -2.275", "Pt -1.373 0.793 -2.275", "Pt -2.796 -1.614 2.292", "Pt 2.796 -1.614 2.292", "Pt 0.000 3.228 2.292", "Pt -2.811 -1.623 -2.338", "Pt 2.811 -1.623 -2.338", "Pt 0.000 3.246 -2.338", "Pt 0.000 0.000 4.571", "Pt 4.172 2.409 -0.048", "Pt 0.000 -4.817 -0.048", "Pt -4.172 2.409 -0.048", "Pt 1.398 -4.026 2.282", "Pt -2.788 3.224 2.282", "Pt 2.767 3.212 -2.343", "Pt 4.165 0.790 -2.343", "Pt -1.398 -4.002 -2.343", "Pt 1.398 -4.002 -2.343", "Pt -4.165 0.790 -2.343"], "at_the_reference": ["Nb 0.000 0.000 0.000", "Pt 1.376 0.795 -2.245", "Pt -1.376 -0.795 2.245", "Pt 1.376 -0.795 2.245", "Pt 0.000 -1.589 -2.245", "Pt 0.000 1.589 2.245", "Pt -1.376 0.795 -2.245", "Pt 1.378 2.386 0.000", "Pt 2.755 0.000 0.000", "Pt -1.378 -2.386 0.000", "Pt 1.378 -2.386 0.000", "Pt -2.755 0.000 0.000", "Pt -1.378 2.386 0.000", "Pt 2.811 1.623 2.283", "Pt -2.811 -1.623 -2.283", "Pt 0.000 -3.246 2.283", "Pt 2.811 -1.623 -2.283", "Pt -2.811 1.623 2.283", "Pt 0.000 3.246 -2.283", "Pt -4.167 -0.791 2.273", "Pt 2.768 3.213 -2.273", "Pt -2.768 -3.213 2.273", "Pt 4.167 0.791 -2.273", "Pt -1.399 -4.004 -2.273", "Pt 2.768 -3.213 2.273", "Pt 1.399 -4.004 -2.273", "Pt 4.167 -0.791 2.273", "Pt -4.167 0.791 -2.273", "Pt -1.399 4.004 2.273", "Pt -2.768 3.213 -2.273"]}, "run_times": ["r²SCAN relaxation of the perfect crystal, in the DFT code (1 atoms): 16 s on 8 vCPUs (AMD EPYC).", "r²SCAN relaxation of a fault, with single points of it and of the perfect crystal, in the DFT code (11 atoms): 445 s on 16 vCPUs (AMD EPYC).", "a search of a guest's sites and forms on the learned potential PET-MAD (132 atoms): 38 s on 16 vCPUs (Intel Xeon).", "r²SCAN runs of the wide cell without a guest, in the DFT code, 2 runs (132 atoms): 143 to 540 s each on 16 vCPUs (AMD EPYC, Intel Xeon 6975P-C).", "r²SCAN relaxation and single point of a guest at one site, in the DFT code, 5 runs (132 atoms): 1,581 to 2,740 s each on 16 vCPUs (AMD EPYC, AMD EPYC 9755).", "PBEsol search for the perfect crystal's volume, in the DFT code (1 atoms): 5 s on 8 vCPUs (AMD EPYC).", "PBEsol single points on r²SCAN's structures, in the DFT code, 3 runs (132 atoms): 347 to 614 s each on 16 vCPUs (AMD EPYC, AMD EPYC 9755).", "RPBE search for the perfect crystal's volume, in the DFT code (1 atoms): 5 s on 8 vCPUs (AMD EPYC).", "RPBE single points on r²SCAN's structures, in the DFT code, 3 runs (132 atoms): 403 to 3,895 s each on 16 vCPUs (AMD EPYC, Intel Xeon)."]}